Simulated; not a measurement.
{"formula": "NaI", "space_group": "Fm-3m", "property": "sound speeds, the Debye temperature, and rough estimates of the thermal conductivity", "method": {"name": "Christoffel's equation for sound, starting from the crystal as relaxed in revPBE+D3", "program": "dft", "run_in": "revPBE+D3", "by_quantity": ["Debye temperature, longitudinal speed of sound, transverse speed of sound: revPBE+D3, from the elastic constants"], "in_general": "The elastic constants, from strained cells in the ground state's own method, give the speeds and the Debye temperature. Cahill's model gives the conductivity of a glass, and Slack's formula a rough one for the crystal, with no scattering calculated and the anharmonicity guessed from Poisson's ratio. In our test on 51 measured crystals, with r²SCAN's elastic constants, Slack's was typically off by a factor of 2.6, either way. The ground state's own program gives the stresses. Our own scripts fit the elastic constants to them, and apply the published formulas."}, "values": {"longitudinal_sound_speed_of_a_polycrystal_in_km/s": 2.96, "shear_sound_speed_of_a_polycrystal_in_km/s": 1.69, "Debye_mean_of_the_sound_speeds_in_km/s": 1.84, "highest_sound_speed_in_any_direction_in_km/s": 3.42, "lowest_sound_speed_in_any_direction_in_km/s": 1.39, "acoustic_impedance_of_a_polycrystal_in_MRayl": 11.6, "Debye_temperature_from_the_elastic_constants_in_K": 173, "least_lattice_thermal_conductivity_at_300_K_by_Cahill's_model_in_W/(m_K)": 0.34, "lattice_thermal_conductivity_at_300_K_by_Slack's_formula_in_W/(m_K)": 3.5}, "structure": {"cell": {"a": 6.339}, "sites": [["Na", "4a", 0, 0, 0], ["I", "4b", 0.5, 0.5, 0.5]], "relaxed_in": "revPBE+D3", "starting_structure": "a measured one from the Crystallography Open Database"}, "notes_on_the_results": {"notes": ["Sound, from the elastic constants by the DFT code's revPBE+D3: in a polycrystal 2.96 km/s lengthwise and 1.69 in shear, from a bulk modulus of 19.2 GPa, a shear modulus of 11.2 GPa and a density of 3.91 g/cm³. Its acoustic impedance is 11.6 MRayl.", "The three waves' speeds in km/s are 3.42, 1.39 and 1.39 along a. Over all directions they range from 1.39 to 3.42.", "Debye temperature: 173 K, from a mean speed of 1.84 km/s, which is over the single crystal's directions and weights the slowest waves most.", "Cahill's model gives 0.34 W/(m K) at 300 K for the conductivity that its lattice would have as a glass, which is roughly the least that it could have.", "Slack's formula gives 3.5 W/(m K) at 300 K, for 2 atoms in the primitive cell and a Grüneisen parameter of 1.53, which is only guessed from Poisson's ratio, 0.26. No scattering of phonons was calculated."]}, "run_times": {"this_calculation": ["revPBE+D3 relaxation in a fixed cell for the elastic constants, 2 runs (2 atoms, 7×7×7 k-mesh, 1 step): 2 s each on 4 vCPUs (Intel Xeon)."]}}